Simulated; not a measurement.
{"formula": "NbOCl3", "space_group": "P-42_1m", "property": "Raman spectrum", "method": {"name": "harmonic modes at Γ, from force constants by displacements in r²SCAN+rVV10, and Born charges and Raman tensors by perturbation theory in r²SCAN, with Placzek's formula for a powder's areas at 532 nm and 300 K, off resonance", "program": "The DFT code, with our own scripts for the modes, their symmetries and their areas", "known_error": "In our tests on 40 insulators, half of 110 measured Raman lines were met within 1.4%, and nine in ten within 7%; the line of largest area was the one that is measured strongest in 8 of 10 crystals (whose spectra we took from memory), and no efficiency was set against a measured one."}, "notes": ["Strongest means of largest area. Widths aren't calculated, and a narrow line may stand taller.", "Only a few kinds of bond are examined in naming a mode's motion, so it may also stretch others.", "Stability away from Γ wasn't calculated.", "The remaining notes are on the crystal's structure and ground state.", "The gap of a halide in r²SCAN+rVV10 is typically 25 to 35% too narrow, by our tests."], "values": {"lines_allowed_by_symmetry": 37, "strongest_line_cm-1": 649, "strongest_line_percent_of_area": 58, "strongest_line_efficiency_1e-9_per_cm_per_sr": 3700, "total_efficiency_1e-9_per_cm_per_sr": 6300, "lines": [{"frequency_cm-1": 26, "symmetry": "B1", "area_percent_of_strongest": null, "kinetic_energy_and_motion": "Cl 48%, Nb 45%"}, {"frequency_cm-1": 42, "symmetry": "A1", "area_percent_of_strongest": null, "kinetic_energy_and_motion": "Nb 49%, Cl 43%"}, {"frequency_cm-1": 48, "symmetry": "E", "area_percent_of_strongest": null, "kinetic_energy_and_motion": "Nb 49%, Cl 40%"}, {"frequency_cm-1": 66, "symmetry": "E", "area_percent_of_strongest": 2, "kinetic_energy_and_motion": "Nb 48%, Cl 46%"}, {"frequency_cm-1": 89, "symmetry": "E", "area_percent_of_strongest": "<1", "kinetic_energy_and_motion": "Cl 95%"}, {"frequency_cm-1": 93, "symmetry": "B1", "area_percent_of_strongest": "<1", "kinetic_energy_and_motion": "Cl 82%, Nb 17%"}, {"frequency_cm-1": 101, "symmetry": "A1", "area_percent_of_strongest": 2, "kinetic_energy_and_motion": "Cl 47%, Nb 42%"}, {"frequency_cm-1": 106, "symmetry": "B1", "area_percent_of_strongest": "<1", "kinetic_energy_and_motion": "Cl 95%"}, {"frequency_cm-1": 108, "symmetry": "B2", "area_percent_of_strongest": "<1", "kinetic_energy_and_motion": "Nb 50%, Cl 31%, O 18%"}, {"frequency_cm-1": 116, "symmetry": "E", "area_percent_of_strongest": 3, "kinetic_energy_and_motion": "Cl 100%"}, {"frequency_cm-1": 125, "symmetry": "A1", "area_percent_of_strongest": "<1", "kinetic_energy_and_motion": "Cl 85%"}, {"frequency_cm-1": 129, "symmetry": "B2", "area_percent_of_strongest": 6, "kinetic_energy_and_motion": "Cl 94%"}, {"frequency_cm-1": 131, "symmetry": "E", "area_percent_of_strongest": 2, "kinetic_energy_and_motion": "Cl 99%"}, {"frequency_cm-1": 132, "symmetry": "B2", "area_percent_of_strongest": 7, "kinetic_energy_and_motion": "Cl 99%"}, {"frequency_cm-1": 135, "symmetry": "A1", "area_percent_of_strongest": "<1", "kinetic_energy_and_motion": "Cl 96%"}, {"frequency_cm-1": 138, "symmetry": "E", "area_percent_of_strongest": "<1", "kinetic_energy_and_motion": "Cl 88%"}, {"frequency_cm-1": 148, "symmetry": "E", "area_percent_of_strongest": 2, "kinetic_energy_and_motion": "Cl 55%, Nb 42%"}, {"frequency_cm-1": 158, "symmetry": "B2", "area_percent_of_strongest": "<1", "kinetic_energy_and_motion": "Cl 57%, Nb 41%"}, {"frequency_cm-1": 160, "symmetry": "A1", "area_percent_of_strongest": 21, "kinetic_energy_and_motion": "Cl 58%, Nb 40%"}, {"frequency_cm-1": 196, "symmetry": "B1", "area_percent_of_strongest": 2, "kinetic_energy_and_motion": "Cl 60%, O 31%"}, {"frequency_cm-1": 233, "symmetry": "E", "area_percent_of_strongest": "<1", "kinetic_energy_and_motion": "Cl 83%"}, {"frequency_cm-1": 273, "symmetry": "E", "area_percent_of_strongest": "<1", "kinetic_energy_and_motion": "O 46%, Cl 33%, Nb 21%"}, {"frequency_cm-1": 283, "symmetry": "A1", "area_percent_of_strongest": 2, "kinetic_energy_and_motion": "Cl 85%"}, {"frequency_cm-1": 284, "symmetry": "B2", "area_percent_of_strongest": 2, "kinetic_energy_and_motion": "Cl 88%"}, {"frequency_cm-1": 285, "symmetry": "B1", "area_percent_of_strongest": "<1", "kinetic_energy_and_motion": "O 57%, Cl 42%"}, {"frequency_cm-1": 286, "symmetry": "E", "area_percent_of_strongest": "<1", "kinetic_energy_and_motion": "O 74%, Cl 26%"}, {"frequency_cm-1": 287, "symmetry": "E", "area_percent_of_strongest": "<1", "kinetic_energy_and_motion": "Cl 42%, O 42%, Nb 16%"}, {"frequency_cm-1": 298, "symmetry": "A1", "area_percent_of_strongest": 3, "kinetic_energy_and_motion": "O 81%"}, {"frequency_cm-1": 300, "symmetry": "B2", "area_percent_of_strongest": "<1", "kinetic_energy_and_motion": "O 80%"}, {"frequency_cm-1": 382, "symmetry": "B1", "area_percent_of_strongest": 2, "kinetic_energy_and_motion": "Cl 73%, Nb 27%"}, {"frequency_cm-1": 395, "symmetry": "E", "area_percent_of_strongest": "<1", "kinetic_energy_and_motion": "Cl 83%, Nb 17%"}, {"frequency_cm-1": 417, "symmetry": "A1", "area_percent_of_strongest": 13, "kinetic_energy_and_motion": "Cl 73%, Nb 26%"}, {"frequency_cm-1": 419, "symmetry": "E", "area_percent_of_strongest": "<1", "kinetic_energy_and_motion": "Cl 60%, Nb 39%"}, {"frequency_cm-1": 422, "symmetry": "B2", "area_percent_of_strongest": "<1", "kinetic_energy_and_motion": "Cl 69%, Nb 30%"}, {"frequency_cm-1": 646, "symmetry": "E", "area_percent_of_strongest": "<1", "kinetic_energy_and_motion": "O 90%; stretches Nb–O"}, {"frequency_cm-1": 649, "symmetry": "A1", "area_percent_of_strongest": 100, "kinetic_energy_and_motion": "O 90%; stretches Nb–O"}, {"frequency_cm-1": 649, "symmetry": "B2", "area_percent_of_strongest": "<1", "kinetic_energy_and_motion": "O 90%; stretches Nb–O"}], "optical_modes_by_where_symmetry_allows_them": {"Raman": "9A1 + 6B1", "Raman and infrared": "8B2 + 14E", "neither Raman nor infrared": "6A2"}, "mean_electronic_permittivity": 3.85}, "structure": {"cell": {"a": 10.84, "c": 3.879}, "sites": [["Nb", "4e", 0.1276, 0.6276, 0.2025], ["O", "4e", 0.1154, 0.6154, 0.746], ["Cl", "4e", 0.3939, 0.8939, 0.7393], ["Cl", "8f", 0.107, 0.8363, 0.2532]], "relaxed_in": "r²SCAN+rVV10", "starting_structure": "a measured one from the Crystallography Open Database"}, "ground_state": {"method": "r²SCAN+rVV10", "program": "dft", "energy_above_hull_meV_per_atom": 0, "magnetic_order": "none"}, "notes_on_the_results": {"notes": ["Its lines under 50 cm⁻¹ aren't counted among the strongest, in the shares or in the efficiencies. They lie close to the laser's own line, and their areas go nearly as the inverse square of an unsure frequency. As calculated, and in percent of the strongest line above 50 cm⁻¹, those areas are under 1 at 26, under 1 at 42 and under 1 at 48 cm⁻¹.", "In the vibration at 649 cm⁻¹, with the largest move of an atom taken as 0.1 Å, the first-order changes of length include −0.11 to +0.11 Å for Nb–O (1.78 to 2.12 Å long).", "For the three strongest lines above 50 cm⁻¹, the sites with at least 15% of the kinetic energy are: O (90%) in the A1 line at 649 cm⁻¹; Nb (40%), Cl1 (34%) and Cl2 (24%) in the A1 line at 160 cm⁻¹; Cl2 (73%) and Nb (26%) in the A1 line at 417 cm⁻¹. An element's sites are numbered in the structure's order.", "Polar modes are given at their transverse frequencies, with only the Raman area that is scattered within about 15 cm⁻¹ of those. Their longitudinal and oblique waves scatter at other frequencies, up to 869 cm⁻¹, and are left out of the lines, the total and the shares."]}, "run_times": {"this_property": ["r²SCAN+rVV10 finite-difference Γ-point phonons with their ground state (20 atoms, 24 k-points): 59 s on 16 vCPUs (AMD EPYC).", "r²SCAN DFPT permittivity and Born charges with their ground state (20 atoms, 24 k-points, further k-points of its own for the field's response): 27 s on 16 vCPUs (AMD EPYC).", "r²SCAN DFPT Raman tensors and χ⁽²⁾ with their ground state (20 atoms, 6 k-points, 48-point k-mesh for the density and further k-points of its own for the field's response): 2.0 min on 16 vCPUs (AMD EPYC).", "Together these used 55 vCPU-minutes."]}}